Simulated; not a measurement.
{"step": "CH2CC* → CH2* + C2*", "face": "Cu(111)", "about": "Part of a network of reactions for the thermal atomic layer deposition of Cu on itself. The slab was cut from the crystal at rev-vdW-DF2's lattice (a = 3.608 Å), and is 6.2 Å thick, with its lowest 50% of atoms held. In rev-vdW-DF2's tests of this slab with Cl, CO and an adatom, a finer k-mesh than the energies' moved an energy of adsorption by up to 0.02 eV (1.4%), a wider cell (where the site was the same) by 0.03 eV (2.2%), and more held layers by 0.04 eV (3.0%), where the percentages are of those energies' mean size.", "method": "Plane-wave PAW DFT in our DFT code. rev-vdW-DF2 made the structures and vibrations, from starts that learned potentials proposed, and r²SCAN+rVV10, optB88-vdW and RPBE are single points on those structures. optB88-vdW is close kin to rev-vdW-DF2, so their agreement shows little, and RPBE has no dispersion, so it binds large fragments too weakly. A star marks what is adsorbed. Each fragment is alone in its cell on a clean face, where a film that grows is crowded and rough. Energies are electronic, with no zero-point energy unless they say so. The slab is Cu64, with its lowest 32 atoms held, in a cell of 0.90 nm² by 22.5 Å, with a dipole correction. Its k-mesh is 2×2 shifted for structures and 4×4 shifted for energies, which are extrapolated from a Gaussian smearing of 0.2 eV. Each energy had a search for lower electronic states. rev-vdW-DF2's also tested for a magnet, and the other methods have spin only where it found one. Wavenumbers are with the slab held still, so by the reduced mass the stretch of a bond to one of its atoms is too low, by up to about half where that atom is much the lighter. Reactants and products are each at their lowest found, and apart, from runs that aren't among those timed here. Atoms count as bonded within 1.22 times the sum of their covalent radii plus 0.1 Å, and hollows of different stacking aren't told apart.", "search": "The learned potential PET-MAD began 18 scans and 40 guesses with the bonds half made, and refined the lowest, which it also tried at 24 other places. Another learned potential climbed from 32 copies of the lowest tops. DFT tried 2 of the lowest paths, and a lower one may exist. Moves between sites and conformers are taken to be faster than the step. One calculator jumped between all these structures, which is the likely cause of any warning on its trajectory's energy.", "known_errors": ["Against 15 barriers of small molecules on Ru, Rh, Ir and NiAl, derived from measurements (three are those of functionals that match molecular beams, one of them RPBE), the mean absolute error was 0.41 eV (46% of the mean size) in rev-vdW-DF2, 0.50 (55%) in r²SCAN+rVV10, 0.35 (39%) in optB88-vdW and 0.16 (18%) in RPBE. On average rev-vdW-DF2 put the 7 from the gas 0.56 eV (77%) too low, the 5 splittings on the surface 0.29 eV (31%) too low and the 3 recombinations 0.28 eV (22%) too high. In rev-vdW-DF2, 29 differences between them of over 0.2 eV (0.87 on average) were 58% off, and 86% had the right sign. So rev-vdW-DF2 missed our pass mark (0.2 eV and 25%, with differences under 50% off and 85% right in sign). RPBE met it. Trends between faces are barely tested. No measured case had a halogen, a precursor or a large ligand, or was on Mo or a silicide.", "A random 162 steps were searched again on PET-MAD alone, about three times as hard and from another seed. In rev-vdW-DF2 its top was over 0.1 eV lower (about 14% of a typical barrier) in 24, and that much higher in 11. Only 10 of the lower ones were converged saddles that lead to the products, and those were at most 0.5 eV lower.", "As a test of the program alone, VASP made r²SCAN+rVV10 single points on the same structures for 1099 steps of smaller fragments without spin. Its barriers differed from our DFT code's by a mean 0.004 eV (0.6% of their mean size), and by at most 0.03."], "outcome": "The top is a saddle that was converged on DFT's forces, with a negative curvature along its mode. DFT relaxations from its two sides gave the structures before and after it. Those could stop at 0.05 eV/Å, so either may be a shelf and no true minimum.", "top_above_the_reactants_eV": {"rev-vdW-DF2": 2.03, "r²SCAN+rVV10": 1.99, "optB88-vdW": 2.05, "RPBE": 2.12, "range": "0.13 eV, 6% of their mean size (0.06 eV without RPBE)"}, "reaction_energy_eV": {"rev-vdW-DF2": 1.42, "r²SCAN+rVV10": 1.23, "optB88-vdW": 1.45, "RPBE": 1.53, "range": "0.30 eV, 21% of their mean size (0.22 eV without RPBE)", "signs": "agree"}, "rates": {"about": "By transition-state theory, at kT/h over the highest in free energy of the top and the two sides, with no tunnelling, diffusion or count of equivalent paths. Where two fragments meet, a constant is per site, and is to be multiplied by both coverages. The adsorbate's atoms vibrate harmonically on a rigid slab, with imaginary modes and those under 50 cm⁻¹ raised to that, which understates the entropy of what is loosely bound.", "°C": [200, 300, 400], "forward": {"rev-vdW-DF2_zero_point_change_to_the_top_eV": -0.09, "rev-vdW-DF2_prefactor_over_the_top_at_300_°C_per_s": "4.0e+12", "log10_rate_constant_per_s": {"rev-vdW-DF2": [-8.2, -4.5, -1.9], "r²SCAN+rVV10": [-7.7, -4.1, -1.6], "optB88-vdW": [-8.4, -4.7, -2.1], "RPBE": [-9.1, -5.3, -2.6], "range": [1.4, 1.2, 1.0], "range_without_RPBE": [0.7, 0.6, 0.5]}}, "backward": {"rev-vdW-DF2_zero_point_change_to_the_top_eV": 0.03, "rev-vdW-DF2_prefactor_over_the_top_at_300_°C_per_s": "3.3e+12", "log10_rate_constant_per_s": {"rev-vdW-DF2": [5.7, 6.9, 7.7], "r²SCAN+rVV10": [4.2, 5.6, 6.7], "optB88-vdW": [5.8, 7.0, 7.8], "RPBE": [5.9, 7.1, 7.9], "range": [1.7, 1.5, 1.2], "range_without_RPBE": [1.6, 1.4, 1.1]}}}, "in_rev-vdW-DF2": {"apart": {"CH2CC*": "C to 3 Cu; C to 2 Cu; C to 1 Cu", "CH2*": "C to 3 Cu", "C2*": "C to 3 Cu (×2)"}, "along_the_path": {"before": {"eV_against_the_top_on_the_structures_mesh": -2.04, "parting_C2–C3_Å": 1.41, "bonded": "C to 3 Cu; C to 2 Cu; C to 1 Cu"}, "top": {"eV_against_the_top_on_the_structures_mesh": 0.0, "parting_C2–C3_Å": 2.35, "bonded": "C to 3 Cu (×2); C to 2 Cu"}, "after": {"eV_against_the_top_on_the_structures_mesh": -0.42, "parting_C2–C3_Å": 3.22, "bonded": "C to 3 Cu (×3)"}}, "at_the_top": {"bonds_to_the_slab_Å": {"C1–Cu(s)": [1.95, 2.08, 2.13], "C2–Cu(s)": [1.92, 2.06, 2.2], "C3–Cu(s)": [1.96, 2.04]}, "own_bonds_Å": {"C1–C2": 1.3, "C3–H4": 1.1, "C3–H5": 1.1}, "bader_charge_e": -1.13, "bader_charges_e": {"C1": -0.43, "C2": -0.45, "C3": -0.38, "H4": 0.07, "H5": 0.05}, "work_function_eV": {"clean": 5.02, "with_it": 4.94}, "d_band_centre_of_the_bonded_atoms_when_clean_eV": -2.44, "largest_move_of_a_slab_atom_Å": 0.3, "wavenumbers_cm-1": "226i 218 261 302 320 375 422 448 499 636 825 1325 1597 2946 3018", "structure_Å": "C1 0.00 0.00 1.38; C2 1.18 -0.55 1.40; C3 1.92 -2.75 1.66; H4 1.03 -2.71 2.30; H5 2.80 -2.80 2.32; Cu(s) -0.15 -1.50 -0.06; Cu(s) -1.34 0.81 0.23; Cu(s) 1.31 0.94 -0.02; Cu(s) 2.52 -1.37 0.29; Cu(s) 1.27 -3.69 0.06"}}, "run_times": ["a search for a fragment's poses with the learned potential PET-MAD (69 atoms): 224 s on 16 vCPUs (Intel Xeon).", "a search for a step's saddles with the learned potential PET-MAD (69 atoms): 402 s on 16 vCPUs (Intel Xeon).", "rev-vdW-DF2 search for a saddle and its ends in our DFT code, with the learned potential PET-MAD choosing the steps (69 atoms): 824 s on 16 vCPUs (Intel Xeon).", "rev-vdW-DF2 relaxation of a slab in our DFT code (64 atoms): 33 s on 16 vCPUs (AMD EPYC).", "rev-vdW-DF2 single point on a slab in our DFT code, with a search for lower electronic states, 3 runs (64 to 69 atoms): 61 to 1,031 s each on 16 vCPUs (AMD EPYC, Intel Xeon).", "r²SCAN+rVV10 single point on a slab in our DFT code, with a search for lower electronic states, 2 runs (64 to 69 atoms): 156 to 319 s each on 16 vCPUs (AMD EPYC, Intel Xeon).", "optB88-vdW single point on a slab in our DFT code, with a search for lower electronic states, 2 runs (64 to 69 atoms): 51 to 180 s each on 16 vCPUs (AMD EPYC, Intel Xeon).", "RPBE single point on a slab in our DFT code, with a search for lower electronic states, 2 runs (64 to 69 atoms): 42 to 164 s each on 16 vCPUs (AMD EPYC, Intel Xeon).", "searches for saddles and their ends with a learned potential, and not DFT (69 atoms): 16 s on one shared H100.", "rev-vdW-DF2 force constants of an adsorbate by finite differences in our DFT code (69 atoms): 742 s on 16 vCPUs (Intel Xeon)."]}